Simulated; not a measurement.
{"formula": "Na3Y2ScSe6", "space_group": "C2/m", "property": "relaxed structure and formation energy", "method": {"name": "r²SCAN+rVV10", "program": "dft"}, "notes": ["A learned potential took the relaxation's first steps, and DFT finished it. No distortion of lower symmetry was looked for, except any that an order of spins or orbitals brings, so the crystal may be unstable against one.", "The hull is built from a list of measured and predicted phases of these elements, in the same method. Most of those were relaxed by a learned potential and then loosely by DFT, which in a few left the potential's cell as it was.", "In our tests the cohesive energies of 22 transition metals missed by 0.4 eV per atom on average, and a compound carries its elements' errors in proportion.", "A label such as Na1 counts that element's sites, in the structure's order.", "The formation energy is relative to bcc Na, hcp Y (ferromagnetic in r²SCAN+rVV10, unlike the real metal; the moments lower that metal by about 40 meV per Y atom), hcp Sc (ferromagnetic in r²SCAN+rVV10, unlike the real metal; the moments lower that metal by about 40 meV per Sc atom) and trigonal Se.", "Our list of phases has no other structure of this formula, so none was compared.", "The gap in r²SCAN+rVV10 is typically 20 to 30% too narrow, by our tests."], "structure": {"cell": {"a": 7.011, "b": 12.146, "c": 7.245, "beta": 108.86}, "sites": [["Na", "2a", 0, 0, 0], ["Na", "4g", 0, 0.3312, 0], ["Y", "4h", 0, 0.1664, 0.5], ["Sc", "2d", 0, 0.5, 0.5], ["Se", "4i", 0.2552, 0, 0.7287], ["Se", "8j", 0.2372, 0.3392, 0.7292]], "relaxed_in": "r²SCAN+rVV10", "before_relaxation": {"source": "a calculated one from the Alexandria database", "space_group": "C2/m", "cell": {"a": 7.07, "b": 12.247, "c": 7.385, "beta": 108.67}, "sites": [["Na", "2a", 0, 0, 0], ["Na", "4g", 0, 0.3314, 0], ["Y", "4h", 0, 0.1664, 0.5], ["Sc", "2d", 0, 0.5, 0.5], ["Se", "4i", 0.2544, 0, 0.7254], ["Se", "8j", 0.236, 0.3393, 0.7261]]}}, "values": {"formation_energy_eV_per_atom": -1.939, "energy_above_hull_meV_per_atom": 7, "cohesive_energy_eV_per_atom": 4.65, "band_gap_eV": 1.97, "gap_is_direct": false, "least_direct_gap_eV": 2.48, "density_g_per_cm3": 4.35, "volume_Å3_per_atom": 24.33, "magnetic_order": "none", "dimensions_of_bonding": 3, "is_polar": false, "nearest_neighbours_Å": {"Sc–Se": 2.74, "Y–Se": 2.85, "Na–Se": 2.95}, "neighbours": {"Na1": "6 Se (4 at 2.95 and 2 at 3.06 Å) [NaSe₆ octahedron, angles 83 to 97°]", "Na2": "6 Se (2 at 2.95, 2 at 2.97 and 2 at 3.03 Å) [NaSe₆ octahedron, angles 82 to 96°]", "Y": "6 Se at 2.85 Å [YSe₆ octahedron, angles 85 to 93°]", "Sc": "6 Se (2 at 2.74 and 4 at 2.75 Å) [ScSe₆ octahedron]", "Se1": "1 Sc at 2.74 Å, 2 Y at 2.85 Å and 3 Na (2 at 2.97 and 1 at 3.06 Å)", "Se2": "1 Sc at 2.75 Å, 2 Y at 2.85 Å and 3 Na (2 at 2.95 and 1 at 3.03 Å)"}, "lowest_mixture_of_other_formulas": [{"formula": "NaYSe2", "space_group": "R-3m", "share_of_atoms": 0.667, "formation_energy_eV_per_atom": -1.995, "structure_is_from": "the Materials Project"}, {"formula": "NaScSe2", "space_group": "R-3m", "share_of_atoms": 0.333, "formation_energy_eV_per_atom": -1.847, "structure_is_by_analogy": true}], "energy_above_that_mixture_meV_per_atom": 7}, "notes_on_the_results": {"notes": ["Through its 6 Se, each Na shares edges with 6 Na, 4 Y and 2 Sc, and corners with 4 Y and 2 Sc. Through its 6 Se, Y shares edges with 6 Na, 3 Y and 3 Sc, and corners with 6 Na. Through its 6 Se, Sc shares edges with 6 Na and 6 Y, and corners with 6 Na.", "No moments survive from a start with parallel spins.", "The band gap is indirect, from Γ to the zone-boundary point k = (0, 1, 0). The least direct gap lies at a point near k = (0, 0.76, 0). Here k is in the reciprocal axes of the conventional cell."], "on_the_method": {"known_error": "On compounds with a large volume per atom in our tests, it missed measured formation enthalpies by 0.06 eV per atom and volumes by 1.7% on average. Its competing phases and elements may have used any of our builds. Put on one zero, their energies agreed within 0.13 meV per atom in nine of ten, but about one magnetic run in fifty ended in another state."}}, "run_times": {"relaxation_and_ground_state": ["The learned potential PET-MAD, first guess at the structure, which DFT may not use (12 atoms): 10 s on 4 vCPUs (AMD EPYC).", "r²SCAN+rVV10 single point (12 atoms, 36 k-points, spin-polarised): 20 s on 4 vCPUs (Intel Xeon).", "r²SCAN+rVV10 single point (12 atoms, 135 k-points): 5 s on 16 vCPUs (AMD EPYC).", "r²SCAN+rVV10 relaxation (12 atoms, 36 k-points, 5 steps): 8 s on 16 vCPUs (AMD EPYC).", "r²SCAN+rVV10 single point with band energies, 2 runs (12 atoms, 36 k-points): 10 s (bands at 47 k-points) and 11 s (bands at 79 k-points) on 16 vCPUs (AMD EPYC).", "r²SCAN+rVV10 single point with band energies (12 atoms, 36 k-points, bands at 15 k-points): 13 s on 4 vCPUs (Intel Xeon).", "Together these used 12 vCPU-minutes."]}}